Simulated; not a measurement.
{"formula": "ScPtB4", "space_group": "Pbam", "property": "Bader charges", "method": {"name": "r²SCAN, with Bader's analysis of the density", "program": "our DFT code", "known_error": "In our tests on over 100 crystals, our DFT code's and VASP's mean charges of an element differed by 0.01 e in the median, and by about 0.3 e at most, in perchlorates, where our DFT code's match a calculation with all the electrons."}, "notes": ["Sites are numbered by element in the order of the structure's list, and are given only where an element's atoms differ by 0.05 e or more.", "A Bader charge is not an oxidation state: in a salt it's usually smaller, and in an alloy it also counts how the atoms share the space.", "Our own script averages the atoms' charges, and gives any maximum of the density on a bond between two like atoms of a non-metal or metalloid to those atoms.", "Electrons between the atoms, as in an electride, count as an atom's unless the density has a maximum there.", "The values leave out spin–orbit coupling."], "structure": {"cell": {"a": 5.974, "b": 11.43, "c": 3.476}, "sites": [["Sc", "4g", 0.124, 0.1404, 0], ["Pt", "4g", 0.1321, 0.3924, 0], ["B", "4h", 0.045, 0.6911, 0.5], ["B", "4h", 0.1212, 0.5464, 0.5], ["B", "4h", 0.1289, 0.9669, 0.5], ["B", "4h", 0.1878, 0.8162, 0.5]], "relaxed_in": "r²SCAN", "starting_structure": "a calculated one from the Open Quantum Materials Database"}, "values": {"mean_charges_e": {"Sc": 1.71, "Pt": -0.54, "B": -0.29}, "charges_of_unlike_sites_e": {"B1": -0.2, "B2": -0.38, "B3": -0.34, "B4": -0.25}, "mean_basin_volumes_Å3": {"Sc": 9.7, "Pt": 16.6, "B": 8.3}}, "ground_state": {"method": "r²SCAN", "program": "our DFT code", "energy_above_hull_meV_per_atom": 95, "magnetic_order": "none"}, "run_times": {"this_property": ["Our DFT code, r²SCAN single point with Bader charges (24 atoms, 360 k-points): 39 s on 16 vCPUs (Intel Xeon)."]}}